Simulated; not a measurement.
{"formula": "Cs6SI2Br2", "space_group": "C2/m", "property": "effective masses", "method": {"name": "r²SCAN+rVV10 without spin–orbit coupling or phonons, as the bare bands' conductivity masses, averaged over each edge's carriers at 300 K", "program": "The DFT code and BoltzTraP2 26.3.1", "known_error": "We have no test on bands as narrow as its holes', whose masses depend strongly on the functional, and whose real carriers often hop as small polarons, while in our tests the electrons' masses of 12 semiconductors were 8% off HSE06's."}, "notes": ["A carrier's mass is the harmonic mean over directions.", "The distance to the next band is the least at one k-point, among the states within 0.1 eV of the edge.", "A density-of-states mass gives the effective density of states at 300 K, and can lie under the conductivity mass where a band isn't parabolic.", "Values are capped at 50 mₑ. A heavier mass is only rough, and the interpolation's noise can make it far too light.", "Coordinates of k are in the reciprocal axes of the conventional cell.", "The remaining notes are on the crystal's structure and ground state.", "The gap in r²SCAN+rVV10 is typically 20 to 30% too narrow, by our tests."], "values": {"electron_mass_mₑ": 0.52, "electron_masses_by_direction_mₑ": {"at 7° from [101]": 0.55, "across that direction": 0.51}, "electron_density_of_states_mass_mₑ": 0.5, "effective_density_of_conduction_states_at_300_K_per_cm3": 9e+18, "conduction_bottom_at": "Γ", "distance_to_the_next_conduction_band_eV": 1.49, "hole_mass_mₑ": "over 50", "hole_masses_by_direction_mₑ": {"at 20° from the normal to the ab plane": "over 50", "along b": "over 50", "at 20° from a": "over 50"}, "hole_density_of_states_mass_mₑ": 30, "effective_density_of_valence_states_at_300_K_per_cm3": 4.1e+21, "valence_top_at": "zone-boundary point k = (0, 1, 0)", "distance_to_the_next_valence_band_eV": 0.0}, "structure": {"cell": {"a": 9.1, "b": 15.251, "c": 9.252, "beta": 108.54}, "sites": [["Cs", "4i", 0.2249, 0, 0.7796], ["Cs", "8j", 0.2216, 0.1627, 0.2101], ["S", "2a", 0, 0, 0], ["I", "4h", 0, 0.1784, 0.5], ["Br", "4g", 0, 0.3411, 0]], "relaxed_in": "r²SCAN+rVV10", "starting_structure": "a calculated one from the Alexandria database"}, "ground_state": {"method": "r²SCAN+rVV10", "program": "dft", "energy_above_hull_meV_per_atom": 82, "magnetic_order": "none"}, "notes_on_the_results": {"notes": ["The valence band comes within 0.02 eV of its top at Γ too.", "Holes, whose edge lies at the zone-boundary point k = (0, 1, 0): 73 mₑ at 20° from the normal to the ab plane, 100 along b and 430 at 20° from a, with a harmonic mean of 120. Their band comes within 0.02 eV of that edge at Γ, where the gap counts as direct. Their density-of-states mass, with all bands and valleys, is 29.8 mₑ. At the edge's own wavevector, the next band lies 0.03 eV lower. Among the states within 0.1 eV of the edge, that vertical distance falls to zero.", "The interpolation failed our checks on a uniform k-mesh of 100 points, so these masses are from one of 256, with any finer points near the band edges."]}, "run_times": {"this_property": ["r²SCAN+rVV10 single point with band energies, 10 runs (11 atoms, 3×3×3 k-mesh): from 11 s (bands at 33 k-points) to 48 s (bands at 320 k-points) on 16 vCPUs (Intel Xeon), summing to 4.9 min.", "BoltzTraP2, band interpolation and Boltzmann transport, 2 runs (11 atoms, 4 bands): 2 s (218 irreducible k-points) and 6 s (592 irreducible k-points) on 4 vCPUs (AMD EPYC).", "Together these used 79 vCPU-minutes."]}}